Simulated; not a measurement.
{"formula": "K2Se2", "space_group": "P-62m", "property": "Bader charges", "method": {"name": "r²SCAN+rVV10, with Bader's analysis of the density", "program": "our DFT code", "known_error": "In our tests on over 100 crystals, our DFT code's and VASP's mean charges of an element differed by 0.01 e in the median, and by about 0.3 e at most, in perchlorates, where our DFT code's match a calculation with all the electrons."}, "notes": ["A Bader charge is not an oxidation state: in a salt it's usually smaller, and in an alloy it also counts how the atoms share the space.", "Our own script averages the atoms' charges, and gives any maximum of the density on a bond between two like atoms of a non-metal or metalloid to those atoms."], "caution": "The crystal's structure or ground state is in some doubt; see the notes after the results.", "structure": {"cell": {"a": 8.842, "c": 5.995}, "sites": [["K", "3f", 0.3146, 0, 0], ["K", "3g", 0.6489, 0, 0.5], ["Se", "2e", 0, 0, 0.2994], ["Se", "4h", "1/3", "2/3", 0.2019]], "relaxed_in": "r²SCAN+rVV10", "starting_structure": "a calculated one from the Materials Project"}, "values": {"mean_charges_e": {"K": 0.8, "Se": -0.8}, "mean_basin_volumes_Å3": {"K": 23.1, "Se": 42.7}}, "ground_state": {"method": "r²SCAN+rVV10", "program": "our DFT code", "energy_above_hull_meV_per_atom": 0, "magnetic_order": "none"}, "notes_on_the_results": {"notes": ["The basins leave out 3% of the cell, where the density is under 0.001 electrons per bohr³.", "The remaining notes are on the crystal's structure and ground state.", "At its size, the gap in r²SCAN+rVV10 is typically 20 to 40% too narrow, by our tests, and can be under half the real one."]}, "run_times": {"this_property": ["Our DFT code, r²SCAN+rVV10 single point with Bader charges (12 atoms, 175 k-points): 33 s on 4 vCPUs (AMD EPYC)."]}}